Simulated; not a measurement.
{"formula": "Th2GeSe", "space_group": "R-3m", "property": "electric field gradients and quadrupole couplings", "method": {"name": "r²SCAN+rVV10", "program": "dft", "known_error": "In our tests on 74 crystals, 83 quadrupole couplings of various elements lay typically 10% from the measured ones, and within 25% four times in five, though small ones can be far off."}, "notes": ["The gradients are for atoms at rest. Vzz is the tensor's principal value of largest size. A coupling is the size of eQVzz/h, for the isotope's tabulated quadrupole moment Q (Stone, IAEA, INDC(NDS)-0833, 2021).", "Spin–orbit coupling is left out, which can move the gradients at and beside Th. In our tests it moved some heavy elements' by next to nothing, and Bi's in Bi₂Se₃ by over half.", "We haven't compared a gradient at Th with measurement, so the known error doesn't cover it."], "caution": "Some of these results are doubtful; see the notes after them.", "values": {"sites": {"Th": {"Vzz_1e21_V_per_m2": 3.25, "asymmetry": 0.0, "isotope": "229Th", "quadrupole_coupling_size_MHz": 245, "highest_NQR_line_MHz": 73.4}, "Ge": {"Vzz_1e21_V_per_m2": 1.57, "asymmetry": 0.0, "Vzz_axis": "along c", "isotope": "73Ge", "quadrupole_coupling_size_MHz": 7.46, "highest_NQR_line_MHz": 1.24}, "Se": {"Vzz_1e21_V_per_m2": -1.91, "asymmetry": 0.0}}}, "structure": {"cell": {"a": 4.272, "c": 20.651}, "sites": [["Th", "6c", 0, 0, 0.2538], ["Ge", "3a", 0, 0, 0], ["Se", "3b", 0, 0, 0.5]], "relaxed_in": "r²SCAN+rVV10", "starting_structure": "a calculated one from the Alexandria database"}, "ground_state": {"method": "r²SCAN+rVV10", "program": "dft", "energy_above_hull_meV_per_atom": 0, "magnetic_order": "none"}, "notes_on_the_results": {"notes": ["By Löwdin's projections, Ge's p orbital along the axis of Vzz holds 1.08 electrons, and the two across it 1.06 each on average. These counts move charge from anions to cations, so they compare only between sites with like neighbours, and to about 0.03 electron. In our tests an imbalance of under 0.2 electron followed the gradient poorly.", "At Th and Se, a coarser mesh of k-points may change the gradient by up to a quarter, or by 0.04 × 10²¹ V/m² where it is small."]}, "run_times": {"this_property": ["r²SCAN+rVV10 single point with electric field gradients, 2 runs (4 atoms): 19 s (4,000 k-points) and 24 s (8,788 k-points) on 16 vCPUs (Intel Xeon).", "r²SCAN+rVV10 single point (4 atoms, 2,048 k-points): 14 s on 4 vCPUs (AMD EPYC).", "Together these used 12 vCPU-minutes."]}}